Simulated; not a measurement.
{"formula": "Sn3GeO8", "space_group": "Immm", "property": "point defect", "of": {"defect": "N on O's site", "site": ["O", "4h", 0, 0.2028, 0.5]}, "method": {"name": "r²SCAN supercell at one k-point, searched from several starting structures in PBEsol, relaxed in VASP, given its energies by single points in our DFT code, corrected for its size, and set against HSE06's band edges, with VASP's changes of energy in a larger supercell of 252 atoms", "program": "VASP 6.6.1 for the supercells' structures, with our DFT code for their energies, our DFT code for the band edges and the permittivity, and pydefect 0.10.1 for the correction", "known_error": "Twenty-four acceptors' levels were 0.26 eV from measured ones on average, and mostly too deep; formation energies were 0.5 eV off for Schottky and Frenkel pairs, nearly all in halides, and a like calculation of neutral oxygen vacancies was 0.8 eV off; those tests had no larger supercell, with which 21 acceptors' error fell from 0.22 to 0.16 eV. All those tests but the oxygen vacancies' had VASP's energies for the supercells, and not our DFT code's. The cells weren't relaxed again in our DFT code, which would usually change the energies only slightly. A capture's relaxation and emission peak are more sensitive to that."}, "notes": ["N₂ and O₂ are taken as no richer than at 1000 K and 1 bar, and all else is at 0 K.", "The remaining notes are on the crystal's structure and ground state.", "The gap of an oxide of Zn, Cd, In or tetravalent Sn in r²SCAN is often half the real one."], "caution": "Some of these results are doubtful; see the notes after them.", "values": {"host_band_gap_eV": 2.88, "stable_charges": null, "transition_levels": [{"charges": "+3/+2", "above_valence_band_eV": 0.45, "below_conduction_band_eV": 2.42}, {"charges": "+2/+1", "above_valence_band_eV": null, "below_conduction_band_eV": null}, {"charges": "+1/0", "above_valence_band_eV": null, "below_conduction_band_eV": null}, {"charges": "0/-1", "above_valence_band_eV": 2.3, "below_conduction_band_eV": 0.58}], "formation_energy_with_fermi_level_at_valence_band_top_eV": {"+3": 0.82, "+2": 1.28, "+1": null, "0": 2.74, "-1": 5.04}, "formation_energy_with_fermi_level_in_mid_gap_eV": 2.74, "growth_for_these_energies": {"favours_the_defect": "most", "chemical_potentials_from_elements_at_0_K_eV": {"N": -1.03, "O": -2.73}, "in_equilibrium_with": ["the phases into which the crystal would decompose, in its place", "elemental Ge", "N₂ gas at 1000 K and 1 bar", "solid SnO₂ from the Materials Project"]}, "unpaired_electrons": {"+3": 0, "+2": 1, "+1": 0, "0": 1, "-1": 0}, "capture_of_a_carrier": {"charge_before": -1, "captures": "hole", "zero_phonon_line_eV": 2.3, "relaxation_energy_eV": 0.97, "mean_phonon_energy_meV": 56, "huang_rhys_factor": 17.1, "classical_barrier_to_nonradiative_capture_eV": 0.46, "emission_peak_if_radiative_eV": 1.33, "emission_width_at_300_K_eV": 0.62}}, "structure": {"cell": {"a": 6.239, "b": 6.609, "c": 6.627}, "sites": [["Sn", "2a", 0, 0, 0], ["Sn", "4f", 0.2494, 0.5, 0], ["Ge", "2b", 0, 0.5, 0.5], ["O", "4g", 0, 0.3028, 0], ["O", "4h", 0, 0.2028, 0.5], ["O", "8m", 0.2675, 0, 0.1874]], "relaxed_in": "r²SCAN", "starting_structure": "an ordered model of a disordered alloy, made by putting other elements into a structure from the Materials Project or the Crystallography Open Database and relaxing it with the learned potential PET-OMat"}, "ground_state": {"method": "r²SCAN", "program": "our DFT code", "energy_above_hull_meV_per_atom": 35, "magnetic_order": "none"}, "notes_on_the_results": {"notes": ["Charges from +3 to −1 were calculated, in a supercell of 96 atoms whose images lie 11.2 Å apart. There, at one mean-value k-point, away from Γ, VASP relaxed 43 defect structures with PBEsol, and then, with r²SCAN, the best at each charge that the defect held. A relaxation stops, often at its first step in the second functional, once it is predicted to gain under 4 meV more in the first or 8 meV in the second, and that gain is counted. One that runs out of steps may have up to 50 meV left. The size correction (after Kumagai and Oba) uses a static permittivity of 10.2 to 13.8 by axis. Each of three sites of O had its own search through the charges. The numbers here are for the site O2, on which the defect costs least in r²SCAN, to within 0.05 eV, at a charge of 0.", "Aligned by the mean electrostatic potential, HSE06's valence-band top lies 0.90 eV below r²SCAN's, and its conduction-band bottom 0.19 eV above r²SCAN's, whose gap is 1.78 eV with the supercell's settings. These values leave out spin–orbit coupling, which hardly changes the ground state's gap. Unless it is said below, a deep level stays put while those edges move, so its depth changes by that edge's shift.", "The formation energies and levels are from single points in our DFT code with r²SCAN, at the same k-point, on the structures that VASP relaxed: the perfect cell's and the defect's at charges of +3, +2, +1, 0 and −1. The elements' energies are our DFT code's too, as the chemical potentials are. The structures, the spins, the orbitals that decide which states count, the changes in the larger supercell and the relaxation that follows a capture are VASP's. So are r²SCAN's own gap and band edges above, and the energy by which the perfect crystal traps a carrier, which therefore compares only roughly with the energies here. Any other structure's energy is VASP's, plus the two codes' difference at the nearest of those charges.", "With r²SCAN, VASP also relaxed the states that are stable or nearly so in a larger supercell, of 252 atoms whose images lie 14.6 Å apart, and corrected them likewise. That changed their energies by −0.01 eV at +3, 0.00 eV at +2, −0.01 eV at +1, 0.00 eV at 0 and −0.02 eV at −1. The results include those changes, while the structures, the relaxation that follows a capture and any other state's energy are the first cell's. Counting from the valence-band top, the first cell alone gave (+3/+2) at 0.44 eV; (+2/0) at 0.73 eV; (0/−1) at 2.32 eV. Not all of that is settled.", "At a charge of −1, it has 1 Ge at 1.87 Å and 2 Sn at 2.01 Å, where O had 1 Ge at 1.96 Å and 2 Sn at 2.06 Å. At a charge of 0, with one unpaired electron and 78% of the atoms' spin on one N, it has 1 Ge at 1.96 Å and 2 Sn at 2.11 Å, where O had 1 Ge at 1.96 Å and 2 Sn at 2.06 Å. At a charge of +2, with one unpaired electron and 58% of the atoms' spin on one N, it has 1 O at 1.39 Å, 1 Ge at 2.06 Å and 1 Sn at 2.18 Å, where O had 1 Ge at 1.96 Å and 2 Sn at 2.06 Å (of which 1 Sn is now 2.40 Å away), and lies 0.3 Å off the site, and one O atom has moved 1.4 Å towards the defect's site. At a charge of +3, it has 1 O at 1.26 Å, 1 Ge at 2.02 Å and 1 Sn at 2.22 Å, where O had 1 Ge at 1.96 Å and 2 Sn at 2.06 Å (of which 1 Sn is now 2.76 Å away), and lies 0.4 Å off the site, and one O atom has moved 1.7 Å towards the defect's site.", "These energies put the crystal 35 meV per atom above its competing phases of other formulas, so it is taken as level with them, which narrows the chemical potentials' range or fixes them.", "At a charge of −1 the defect can capture a hole from the valence-band top, which frees 2.30 eV. The atoms then move, by 1.8 amu^½ Å in mass-weighted distance, and give 0.97 eV to phonons, so the emission peaks at 1.33 eV. Of that relaxation, 0.31 eV is the correction for the cell's size, mostly for the ions' polarisation beyond it. The motion and its forces are only those within the cell. By the forces that set off that motion, the phonons' mean energy is 56 meV, and so the Huang–Rhys factor is 17. That makes the band 0.55 eV wide at half its height in the cold, and 0.62 eV at 300 K. The two states' parabolas cross 0.46 eV up, which is the classical barrier to capture without light. Any error in HSE06's gap passes into these energies. Stiff modes rule the phonons' mean energy, so the Huang–Rhys factor is a lower bound. The hole is taken from its band's edge, though by this method it first traps itself in this crystal, by 0.24 eV, which would lower the zero-phonon line by as much. In our tests in GaN, this method's emission peaks were 0.15 to 0.9 eV too low.", "The levels on the other sites are only for information, and are from r²SCAN's energies in the first supercell, counted from HSE06's valence-band top. On O3 it costs 0.04 eV more in mid-gap, and has (+1/0) at 0.20 eV; (0/−1) at 2.54 eV. On O1 it costs 0.27 eV more in mid-gap, and has (+1/0) at 0.23 eV; (0/−1) at 2.51 eV.", "The closed shell at a charge of +1 came out unstable beside a stable open one, from whose structure it wasn't started. So a lower form or spin of it may have been missed, and its energy and levels aren't settled.", "These numbers aren't settled, and are only for information. The charges that came out stable are +3, +2, 0 and −1. With the Fermi level at the valence-band top, the formation energy came out at 2.40 eV at a charge of +1. Counted from the valence-band top, the runs put the level (+2/0) at 0.73 eV.", "The level (+3/+2) lies inside r²SCAN's own valence band, and would leave the gap if it moved with that edge to HSE06's. By this method, the last hole at a charge of +3 is bound hardly more deeply, if at all, than one that traps itself in the perfect crystal, which gains 0.24 eV with its self-interaction avoided. So it may belong or pass to the host, and that charge may not be stable. Its structure at a charge of +1 isn't described here, and may differ by bonds that are broken or made. Only the nearest neighbours are listed, so longer bonds may be left out. An element's sites are numbered in the order in which the structure lists them. HSE06 often makes so wide a gap too narrow, by a few tenths of an eV or, in the widest, by over 2 eV, so levels may lie further from one edge or both than is given, and one just inside the true gap may be missed. The edges' error also passes into the formation energies of charged states, and of those with a shallow or localised carrier."]}, "run_times": {"this_property": ["Our DFT code, r²SCAN single point, 7 runs: from 4 s (12 atoms, 4×4×4 k-mesh) to 71 s (96 atoms, 1 k-point, spin-polarised) on 4 vCPUs, summing to 4.8 min.", "Our DFT code, HSE06 single point (12 atoms, 4×4×4 k-mesh): 16 s on 16 vCPUs (AMD EPYC).", "Our DFT code, r²SCAN single point with band energies (12 atoms, 5×5×5 k-mesh, bands at 4 k-points): 7 s on 4 vCPUs (AMD EPYC).", "Our DFT code, r²SCAN DFPT Γ-point phonons, permittivity and Born charges with their ground state (12 atoms, 108 k-points, further k-points of its own for the field's response): 29 s on 16 vCPUs (AMD EPYC).", "pydefect, finite-size charge corrections, 48 runs: 2 to 3 s each on 4 vCPUs, summing to 1.7 min.", "Its runs, timed or not, include those on the perfect crystal, and any on an element, but not those behind its hull of competing phases."]}}